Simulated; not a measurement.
{"formula": "Sr8RhCu2", "space_group": "C2/m", "property": "magnetic ground state among collinear orders", "method": {"name": "r²SCAN+rVV10", "program": "dft", "known_error": "On metals with no moment on V to Ni or in an f shell in our tests, it told rightly whether a magnet has a net moment or is an antiferromagnet in 4 of 7, gave moments to 7 of 18 that have no magnetic order, and made weak magnets' moments several times too large. Its competing phases and elements may have used any of our builds. Put on one zero, their energies agreed within 0.13 meV per atom in nine of ten, but about one magnetic run in fifty ended in another state."}, "notes": ["The moments are spins alone, and a site's is that within a sphere whose radius is about 0.4 of its atom's shortest bond.", "The polarisation is averaged over about 0.1 eV.", "r²SCAN+rVV10 can give a metal moments that are too large, or that the real one lacks, and can choose the wrong order."], "caution": "Some of these results are doubtful; see the notes after them.", "structure": {"cell": {"a": 14.258, "b": 8.083, "c": 8.006, "beta": 89.95}, "sites": [["Sr", "4i", 0.1963, 0, 0.8838], ["Sr", "4i", 0.2858, 0, 0.3959], ["Sr", "8j", 0.0396, 0.2467, 0.2493], ["Rh", "2a", 0, 0, 0], ["Cu", "4i", 0.0812, 0, 0.5445]], "relaxed_in": "r²SCAN+rVV10", "starting_structure": "a calculated one from the Alexandria database"}, "values": {"magnetic_order": "ferromagnetic", "kind_of_order_is_decided_in_this_method": false, "net_moment_μB_per_formula_unit": 0.65, "magnetisation_T": 0.017, "site_moments_μB": {"Rh": 0.04}, "spin_polarisation_at_fermi_level_percent": 2, "list_of_orders": [{"order": "parallel spins", "energy_meV_per_magnetic_atom": 0}, {"order": "no moments", "energy_meV_per_magnetic_atom": 35}]}, "ground_state": {"method": "r²SCAN+rVV10", "program": "dft", "energy_above_hull_meV_per_atom": 85}, "notes_on_the_results": {"notes": ["By their coarse meshes of k-points, the list's energies can be several meV off.", "The magnetic order is undecided, since no order with opposed spins was tried. The values are for parallel spins.", "This is the lowest state found from two collinear starts. The list's distances and energies, per Rh, are from rougher runs with fewer k-points, on the structure relaxed from parallel spins. With the two compared states relaxed and with the full k-points, the best other state lies 35 meV per Rh higher. Most of the moment lies outside the spheres of the atoms that count as magnetic, so these energies aren't couplings between those atoms' spins."]}}